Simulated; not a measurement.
{"material": "Ti₃Ga on SiGe(001)", "family": "metallic compounds on silicon and germanium", "design": {"semiconductor": "SiGe", "face": "(001)", "contact": "Ti3Ga"}, "name": "Ti₃Ga on SiGe(001)", "semiconductor": "SiGe", "semiconductor_face": "(001)", "contact": "Ti3Ga", "contact_structure": "relaxed from COD 1523233", "contact_space_group": "P6_3/mmc", "spin": "none, so any magnetic order is left out", "terminating_element": null, "segregated_element": null, "method": "Periodic cells of alternating semiconductor and contact, each with two interfaces and its own orientation of the contact, which takes the strain. The learned potential PET-MAD chose each cell's endings and arrangement. Our DFT code then relaxed all but the semiconductor's middle in r²SCAN (PAW, 480 eV). A barrier joins r²SCAN's Fermi level to the bulk's HSE06 band edges through the electrostatic potential in that middle, with spin–orbit coupling in the valence edge. It and the interface energy are means of the cell's two interfaces. The interface energy is against the bulk semiconductor and the strained contact, whose strain energy is the learned potential's, at the chemical potentials given, which are in the middle of any range that is left free, and against the pure element for any added atoms. That with no reservoir has each cell at the potentials that favour it least, of those that the two crystals allow. A relaxation has settled once its forces are under 0.12 eV/Å and the next step promises under 0.03 eV, or once they are under 0.35 eV/Å and two steps have gained under 0.03 eV.", "check_against_measurements": {"summary": "This method failed its comparison with measurements on such contacts. Against published barriers of 12 compound contacts on Si and Ge, half of them sputtered nitrides and most with one reading, it was 0.30 eV off (root mean square). The difference between two contacts was 0.36 eV off, which is worse than the 0.26 eV of predicting none, and had the right sign in only 7 of 18 pairs that differ by 0.2 eV or more. Three of the nitrides, including the worst miss, had an amorphous layer at the interface, which the calculation lacks, but it fails without them too. SiGe and interface energies are unchecked. So these values are this method's, and aren't known to be a real contact's.", "properties": {}}, "notes": ["every interface is clean and at 0 K; the search lets the outer 3 to 4 Å of each crystal mix, which for a reactive metal can take up most or all of the contact, as that may be only 11 Å thick", "the search is short and can miss the lowest arrangement, and the barriers have no image lowering or band bending", "the k-mesh is shifted to leave out the zone's centre, so states at a band's very edge aren't sampled; a negative barrier means that the Fermi level lies in the band, and its size is rough", "VASP supplied the band edges' small steps from the k-mesh to the true extrema, and the spin–orbit shift", "SiGe is an ordered crystal, which stands for the alloy with equal parts"], "caution": "Some of these results are doubtful; see the notes after them.", "electron_barrier_eV": 0.6, "hole_barrier_eV": 0.44, "hse06_band_gap_eV": 1.03, "interface_energy_J_per_m2": -0.03, "interface_energy_with_no_reservoir_J_per_m2": 0.25, "values_are": "means over the cells", "cells_without_a_result": 0, "barrier_standard_error_eV": 0.37, "barrier_standard_error_is": "from the difference between a cell's two interfaces", "chemical_potentials_against_the_elements_eV": {"Si": 0.01, "Ge": 0.01, "Ti": -0.23, "Ga": -0.73}, "cells": [{"contact_face": "(10-11)", "contact_strains_percent": [-2.5, -4.2], "area_angstrom2": 107.6, "formula": "Ga24Ge63Si64Ti87", "electron_barrier_eV": 0.6, "hole_barrier_eV": 0.44, "interface_energy_J_per_m2": -0.03, "rough_electron_barriers_at_the_semiconductors_upper_and_lower_faces_from_the_field_in_its_middle_eV": [0.97, 0.22], "depth_of_the_deepest_atom_whose_bonding_differs_from_the_bulks_angstrom": 4.2, "k_mesh": [6, 2, 1], "largest_force_eV_per_angstrom": 0.081, "relaxation_settled": true, "thickest_mixed_layer_angstrom": 4.4, "contact_atoms": 111, "contact_atoms_over_3.6_angstrom_from_the_semiconductors": 62, "structure_from_the_learned_potential": {"lattice_angstrom": [[3.921, 3.921, 0.0], [-15.682, 11.762, 0.0], [4.35, -2.584, 40.595]], "species": ["Ga", "Ga", "Ti", "Ga", "Ti", "Ga", "Ti", "Ga", "Ti", "Ga", "Ti", "Ti", "Si", "Ti", "Ti", "Ti", "Ti", "Ti", "Si", "Ti", "Si", "Ti", "Ti", "Ge", "Si", "Si", "Si", "Ti", "Ti", "Ti", "Si", "Si", "Ti", "Ti", "Ge", "Ge", "Ge", "Ge", "Ge", "Ge", "Si", "Si", "Si", "Si", "Si", "Si", "Si", "Ge", "Ge", "Ge", "Ge", "Ge", "Ge", "Ge", "Si", "Si", "Si", "Si", "Si", "Si", "Si", "Ge", "Ge", "Ge", "Ge", "Ge", "Ge", "Ge", "Si", "Si", "Si", "Si", "Si", "Si", "Si", "Ge", "Ge", "Ge", "Ge", "Ge", "Ge", "Ge", "Si", "Si", "Si", "Si", "Si", "Si", "Si", "Ge", "Ge", "Ge", "Ge", "Ge", "Ge", "Ge", "Si", "Si", "Si", "Si", "Si", "Si", "Si", "Ge", "Ge", "Ge", "Ge", "Ge", "Ge", "Ge", "Si", "Si", "Si", "Si", "Si", "Si", "Si", "Ge", "Ge", "Ge", "Ge", "Ge", "Ge", "Ge", "Si", "Si", "Si", "Si", "Si", "Si", "Si", "Ge", "Ge", "Ge", "Ge", "Ge", "Ge", "Ge", "Ti", "Si", "Si", "Si", "Si", "Ge", "Ti", "Ti", "Ge", "Si", "Si", "Ge", "Ti", "Ti", "Ge", "Ti", "Ge", "Ge", "Ti", "Ti", "Ti", "Ti", "Ge", "Ti", "Ti", "Ti", "Ti", "Si", "Ti", "Ti", "Ti", "Ti", "Ga", "Ga", "Ti", "Ga", "Ga", "Ga", "Ti", "Ga", "Ti", "Ti", "Ti", "Ti", "Ti", "Ti", "Ti", "Ti", "Ti", "Ti", "Ti", "Ti", "Ti", "Ti", "Ti", "Ga", "Ga", "Ga", "Ga", "Ga", "Ga", "Ti", "Ti", "Ti", "Ti", "Ti", "Ti", "Ti", "Ti", "Ti", "Ti", "Ti", "Ti", "Ti", "Ti", "Ti", "Ti", "Ti", "Ti", "Ga", "Ga", "Ga", "Ga", "Ga", "Ga", "Ti", "Ti", "Ti", "Ti", "Ti", "Ti", "Ti", "Ti", "Ti", "Ti", "Ti", "Ti", "Ti", "Ti", "Ti"], "cartesian_positions_angstrom": [[-2.54, 7.015, -15.348], [0.153, 0.254, -15.535], [-4.675, 5.204, -15.271], [-9.072, 9.578, -14.803], [1.962, 2.352, -15.366], [-9.185, 13.506, -14.756], [-7.297, 11.758, -14.422], [0.052, 4.109, -14.676], [-4.372, 8.908, -14.691], [-6.588, 7.163, -14.91], [-10.942, 11.391, -14.43], [-1.582, 1.73, -14.276], [-2.624, 4.099, -14.172], [-13.656, 11.991, -13.556], [-11.699, 14.012, -13.468], [-6.808, 9.31, -13.252], [-0.511, 6.47, -13.219], [-8.766, 7.391, -13.022], [-6.102, 4.445, -13.234], [-3.568, 6.002, -12.701], [-0.27, 0.672, -12.326], [-9.521, 9.987, -12.067], [-9.299, 13.192, -12.109], [1.066, 5.078, -11.557], [-7.232, 11.567, -11.916], [-4.364, 8.655, -12.187], [-11.576, 11.602, -11.994], [1.367, 2.788, -12.571], [-1.298, 3.468, -12.075], [-6.231, 6.784, -12.212], [-1.418, 5.649, -10.96], [-3.482, 3.81, -10.922], [-13.953, 11.737, -10.73], [-2.044, 8.069, -10.71], [-11.996, 13.782, -10.856], [-7.514, 8.937, -10.746], [-11.52, 9.635, -10.243], [-4.151, 6.222, -10.189], [-8.018, 6.256, -10.27], [0.022, 2.027, -10.274], [2.059, 1.998, -9.026], [-9.439, 9.738, -9.184], [-2.15, 2.092, -9.302], [-9.755, 13.61, -9.191], [-2.2, 5.913, -8.807], [-6.085, 6.0, -8.858], [-6.034, 9.766, -9.002], [-13.683, 11.708, -7.697], [1.968, 4.047, -7.735], [-9.74, 11.688, -7.722], [-1.952, 7.9, -7.54], [-1.972, 3.863, -7.607], [-9.83, 7.856, -7.679], [-5.901, 7.929, -7.497], [-7.838, 11.787, -6.257], [-3.925, 7.847, -6.193], [-7.904, 7.841, -6.221], [0.033, 3.91, -6.272], [-3.894, 3.921, -6.21], [-11.715, 11.74, -6.299], [-0.001, 0.007, -6.299], [-11.762, 9.802, -4.852], [-7.841, 5.881, -4.852], [-7.841, 9.802, -4.852], [0.0, 5.881, -4.852], [-3.921, 5.881, -4.852], [-11.762, 13.722, -4.852], [0.0, 1.96, -4.852], [-5.881, 9.802, -3.465], [-1.96, 5.881, -3.465], [-5.881, 5.881, -3.465], [1.96, 1.96, -3.465], [-1.96, 1.96, -3.465], [-9.802, 9.802, -3.465], [-9.802, 13.722, -3.465], [-9.802, 7.841, -2.079], [-1.96, 7.841, -2.079], [-5.881, 7.841, -2.079], [1.96, 3.921, -2.079], [-1.96, 3.921, -2.079], [-9.802, 11.762, -2.079], [-13.722, 11.762, -2.079], [-3.921, 7.841, -0.693], [0.0, 3.921, -0.693], [-3.921, 3.921, -0.693], [-11.762, 11.762, -0.693], [0.0, 0.0, -0.693], [-7.841, 7.841, -0.693], [-7.841, 11.762, -0.693], [-7.841, 5.881, 0.693], [0.0, 5.881, 0.693], [-3.921, 5.881, 0.693], [-11.762, 13.722, 0.693], [0.0, 1.96, 0.693], [-7.841, 9.802, 0.693], [-11.762, 9.802, 0.693], [-1.96, 5.881, 2.079], [1.96, 1.96, 2.079], [-1.96, 1.96, 2.079], [-9.802, 9.802, 2.079], [-9.802, 13.722, 2.079], [-5.881, 5.881, 2.079], [-5.881, 9.802, 2.079], [-1.96, 7.841, 3.465], [1.96, 3.921, 3.465], [-1.96, 3.921, 3.465], [-9.802, 11.762, 3.465], [-13.722, 11.762, 3.465], [-5.881, 7.841, 3.465], [-9.802, 7.841, 3.465], [0.0, 3.921, 4.852], [-11.762, 11.762, 4.852], [0.0, 0.0, 4.852], [-7.841, 7.841, 4.852], [-7.841, 11.762, 4.852], [-3.921, 3.921, 4.852], [-3.921, 7.841, 4.852], [-0.068, 5.861, 6.238], [-11.722, 13.708, 6.22], [0.02, 1.976, 6.248], [-7.855, 9.812, 6.216], [-11.724, 9.808, 6.318], [-3.93, 5.89, 6.238], [-7.873, 5.868, 6.244], [-13.648, 13.618, 7.631], [-1.995, 2.176, 7.592], [-9.823, 13.736, 7.681], [-5.898, 5.828, 7.614], [-5.934, 9.851, 7.61], [-9.706, 9.794, 7.726], [-2.032, 5.655, 7.74], [2.146, 3.987, 8.656], [-1.639, 7.774, 8.967], [-5.97, 7.867, 8.938], [-0.113, 4.869, 9.452], [-9.601, 7.801, 9.113], [-9.737, 11.812, 9.109], [-13.692, 11.739, 9.181], [-2.757, 3.708, 9.587], [-3.801, 7.933, 10.133], [-0.059, 0.541, 10.447], [-4.017, 5.593, 10.491], [-7.675, 12.231, 10.44], [-11.652, 10.854, 10.494], [-3.838, 10.542, 10.738], [1.46, 2.88, 10.892], [1.024, 5.622, 11.527], [-0.966, 3.158, 11.402], [-6.041, 8.671, 11.428], [-11.739, 14.135, 11.879], [-9.87, 12.356, 11.962], [-13.473, 11.96, 12.111], [-2.32, 5.144, 12.193], [-0.81, 7.499, 12.216], [-9.252, 8.019, 12.256], [-2.656, 9.168, 12.647], [-7.814, 10.436, 12.494], [-4.36, 6.994, 12.606], [-11.021, 9.785, 12.772], [-0.543, 0.993, 12.955], [1.67, 2.575, 13.436], [-0.089, 4.532, 13.597], [-5.051, 9.605, 13.656], [-6.959, 7.617, 13.606], [-2.293, 2.865, 13.837], [-13.197, 10.182, 13.976], [-11.72, 14.198, 14.711], [-2.953, 5.333, 14.694], [-9.552, 8.119, 14.768], [-9.358, 11.666, 14.743], [-0.79, 7.092, 14.91], [-13.83, 12.338, 15.053], [-2.626, 9.016, 15.227], [-7.418, 9.907, 15.027], [-4.758, 7.225, 15.356], [1.928, 4.446, 15.482], [-0.062, 2.422, 15.566], [-11.323, 9.767, 15.563], [-9.762, 13.963, 16.73], [-7.246, 7.641, 16.524], [-0.63, 4.906, 16.508], [-11.644, 12.088, 16.797], [-5.246, 9.618, 16.566], [-2.576, 2.973, 16.669], [-9.167, 9.649, 17.135], [-2.459, 6.867, 17.074], [4.102, 4.175, 17.193], [-7.222, 11.546, 17.181], [-4.446, 4.893, 17.1], [2.175, 2.21, 17.253], [-11.533, 9.952, 18.512], [-5.025, 7.384, 18.139], [1.575, 4.721, 18.282], [-9.558, 11.92, 18.551], [-3.032, 9.328, 18.162], [-0.348, 2.753, 18.366], [-13.398, 11.842, 19.023], [-6.907, 9.254, 18.813], [-0.309, 6.588, 18.863], [-11.408, 13.788, 19.12], [-8.859, 7.295, 18.889], [-2.239, 4.618, 18.962], [-0.19, 0.61, 20.148], [-9.29, 9.661, 20.15], [-2.798, 7.137, 19.91], [1.768, 2.546, 20.212], [-7.378, 11.567, 20.18], [-4.809, 5.137, 19.916], [-11.172, 11.621, 20.742], [-4.674, 9.003, 20.444], [-2.034, 2.481, 20.66], [-9.241, 13.538, 20.778], [-6.664, 7.019, 20.464], [-0.091, 4.43, 20.689], [-13.715, 12.127, 21.84], [-7.061, 9.335, 21.795], [-0.688, 6.962, 21.686], [-11.695, 14.075, 21.911], [-9.01, 7.372, 21.882], [-2.612, 4.973, 21.76], [0.123, 2.277, 22.511], [-9.006, 11.259, 22.427], [-2.547, 8.779, 22.167], [2.164, 4.245, 22.566], [-10.934, 9.28, 22.417], [-4.502, 6.808, 22.141], [-2.453, 2.878, 23.53], [-11.576, 11.721, 23.569], [-4.813, 8.99, 23.77], [-0.482, 4.793, 23.55], [-9.605, 13.688, 23.64], [-6.744, 7.035, 23.789], [-13.256, 13.825, 24.069], [-6.806, 10.96, 24.052], [-4.526, 4.812, 24.148], [-11.18, 15.76, 24.436], [-8.716, 9.047, 24.077], [-2.526, 6.853, 24.11]]}, "structure_relaxed_in_r2scan": {"lattice_angstrom": [[3.921, 3.921, 0.0], [-15.682, 11.762, 0.0], [4.368, -2.604, 40.547]], "species": ["Ga", "Ga", "Ti", "Ga", "Ti", "Ga", "Ti", "Ga", "Ti", "Ga", "Ti", "Ti", "Si", "Ti", "Ti", "Ti", "Ti", "Ti", "Si", "Ti", "Si", "Ti", "Ti", "Ge", "Si", "Si", "Si", "Ti", "Ti", "Ti", "Si", "Si", "Ti", "Ti", "Ge", "Ge", "Ge", "Ge", "Ge", "Ge", "Si", "Si", "Si", "Si", "Si", "Si", "Si", "Ge", "Ge", "Ge", "Ge", "Ge", "Ge", "Ge", "Si", "Si", "Si", "Si", "Si", "Si", "Si", "Ge", "Ge", "Ge", "Ge", "Ge", "Ge", "Ge", "Si", "Si", "Si", "Si", "Si", "Si", "Si", "Ge", "Ge", "Ge", "Ge", "Ge", "Ge", "Ge", "Si", "Si", "Si", "Si", "Si", "Si", "Si", "Ge", "Ge", "Ge", "Ge", "Ge", "Ge", "Ge", "Si", "Si", "Si", "Si", "Si", "Si", "Si", "Ge", "Ge", "Ge", "Ge", "Ge", "Ge", "Ge", "Si", "Si", "Si", "Si", "Si", "Si", "Si", "Ge", "Ge", "Ge", "Ge", "Ge", "Ge", "Ge", "Si", "Si", "Si", "Si", "Si", "Si", "Si", "Ge", "Ge", "Ge", "Ge", "Ge", "Ge", "Ge", "Ti", "Si", "Si", "Si", "Si", "Ge", "Ti", "Ti", "Ge", "Si", "Si", "Ge", "Ti", "Ti", "Ge", "Ti", "Ge", "Ge", "Ti", "Ti", "Ti", "Ti", "Ge", "Ti", "Ti", "Ti", "Ti", "Si", "Ti", "Ti", "Ti", "Ti", "Ga", "Ga", "Ti", "Ga", "Ga", "Ga", "Ti", "Ga", "Ti", "Ti", "Ti", "Ti", "Ti", "Ti", "Ti", "Ti", "Ti", "Ti", "Ti", "Ti", "Ti", "Ti", "Ti", "Ga", "Ga", "Ga", "Ga", "Ga", "Ga", "Ti", "Ti", "Ti", "Ti", "Ti", "Ti", "Ti", "Ti", "Ti", "Ti", "Ti", "Ti", "Ti", "Ti", "Ti", "Ti", "Ti", "Ti", "Ga", "Ga", "Ga", "Ga", "Ga", "Ga", "Ti", "Ti", "Ti", "Ti", "Ti", "Ti", "Ti", "Ti", "Ti", "Ti", "Ti", "Ti", "Ti", "Ti", "Ti"], "cartesian_positions_angstrom": [[-2.529, 7.049, -15.281], [0.136, 0.275, -15.489], [-4.641, 5.196, -15.25], [-9.054, 9.578, -14.825], [1.945, 2.363, -15.336], [-9.181, 13.501, -14.709], [-7.296, 11.756, -14.398], [0.017, 4.111, -14.604], [-4.38, 8.911, -14.624], [-6.574, 7.175, -14.871], [-10.945, 11.39, -14.413], [-1.6, 1.682, -14.199], [-2.616, 4.073, -14.128], [-13.675, 11.98, -13.527], [-11.707, 14.01, -13.468], [-6.834, 9.345, -13.189], [-0.541, 6.537, -13.159], [-8.772, 7.434, -13.036], [-6.074, 4.53, -13.168], [-3.555, 6.081, -12.7], [-0.283, 0.605, -12.282], [-9.519, 10.018, -12.055], [-9.359, 13.148, -12.056], [0.911, 4.97, -11.602], [-7.2, 11.583, -11.871], [-4.328, 8.737, -12.13], [-11.597, 11.568, -11.972], [1.349, 2.688, -12.467], [-1.402, 3.32, -11.985], [-6.223, 6.862, -12.146], [-1.53, 5.581, -11.008], [-3.544, 3.849, -10.866], [-13.958, 11.666, -10.709], [-2.137, 8.011, -10.634], [-12.0, 13.722, -10.865], [-7.511, 8.946, -10.709], [-11.509, 9.563, -10.247], [-4.216, 6.208, -10.183], [-7.975, 6.286, -10.208], [-0.012, 1.929, -10.234], [2.034, 1.981, -9.032], [-9.446, 9.728, -9.15], [-2.238, 2.114, -9.342], [-9.725, 13.567, -9.161], [-2.221, 5.893, -8.816], [-6.088, 6.002, -8.779], [-6.009, 9.775, -8.988], [-13.669, 11.696, -7.697], [1.956, 4.052, -7.767], [-9.741, 11.672, -7.694], [-1.947, 7.87, -7.54], [-1.956, 3.848, -7.609], [-9.816, 7.857, -7.653], [-5.893, 7.949, -7.468], [-7.831, 11.786, -6.242], [-3.909, 7.84, -6.184], [-7.892, 7.843, -6.2], [0.038, 3.913, -6.267], [-3.884, 3.921, -6.209], [-11.715, 11.736, -6.282], [-0.003, 0.008, -6.312], [-11.762, 9.802, -4.852], [-7.841, 5.881, -4.852], [-7.841, 9.802, -4.852], [0.0, 5.881, -4.852], [-3.921, 5.881, -4.852], [-11.762, 13.722, -4.852], [0.0, 1.96, -4.852], [-5.881, 9.802, -3.465], [-1.96, 5.881, -3.465], [-5.881, 5.881, -3.465], [1.96, 1.96, -3.465], [-1.96, 1.96, -3.465], [-9.802, 9.802, -3.465], [-9.802, 13.722, -3.465], [-9.802, 7.841, -2.079], [-1.96, 7.841, -2.079], [-5.881, 7.841, -2.079], [1.96, 3.921, -2.079], [-1.96, 3.921, -2.079], [-9.802, 11.762, -2.079], [-13.722, 11.762, -2.079], [-3.921, 7.841, -0.693], [0.0, 3.921, -0.693], [-3.921, 3.921, -0.693], [-11.762, 11.762, -0.693], [0.0, 0.0, -0.693], [-7.841, 7.841, -0.693], [-7.841, 11.762, -0.693], [-7.841, 5.881, 0.693], [0.0, 5.881, 0.693], [-3.921, 5.881, 0.693], [-11.762, 13.722, 0.693], [0.0, 1.96, 0.693], [-7.841, 9.802, 0.693], [-11.762, 9.802, 0.693], [-1.96, 5.881, 2.079], [1.96, 1.96, 2.079], [-1.96, 1.96, 2.079], [-9.802, 9.802, 2.079], [-9.802, 13.722, 2.079], [-5.881, 5.881, 2.079], [-5.881, 9.802, 2.079], [-1.96, 7.841, 3.465], [1.96, 3.921, 3.465], [-1.96, 3.921, 3.465], [-9.802, 11.762, 3.465], [-13.722, 11.762, 3.465], [-5.881, 7.841, 3.465], [-9.802, 7.841, 3.465], [0.0, 3.921, 4.852], [-11.762, 11.762, 4.852], [0.0, 0.0, 4.852], [-7.841, 7.841, 4.852], [-7.841, 11.762, 4.852], [-3.921, 3.921, 4.852], [-3.921, 7.841, 4.852], [-0.087, 5.855, 6.228], [-11.723, 13.707, 6.213], [0.005, 1.983, 6.252], [-7.864, 9.812, 6.2], [-11.733, 9.811, 6.314], [-3.913, 5.888, 6.241], [-7.89, 5.862, 6.236], [-13.65, 13.628, 7.63], [-2.017, 2.201, 7.592], [-9.83, 13.741, 7.684], [-5.908, 5.824, 7.575], [-5.955, 9.831, 7.598], [-9.714, 9.782, 7.708], [-2.021, 5.64, 7.774], [2.324, 3.988, 8.628], [-1.67, 7.79, 8.964], [-6.023, 7.837, 8.93], [0.065, 4.913, 9.36], [-9.616, 7.795, 9.102], [-9.725, 11.803, 9.098], [-13.642, 11.741, 9.206], [-2.768, 3.705, 9.577], [-3.842, 7.979, 10.102], [-0.038, 0.498, 10.474], [-3.997, 5.636, 10.41], [-7.679, 12.268, 10.432], [-11.576, 10.856, 10.53], [-3.908, 10.546, 10.768], [1.435, 2.931, 10.833], [1.013, 5.669, 11.531], [-0.992, 3.214, 11.374], [-6.011, 8.689, 11.428], [-11.782, 14.111, 11.88], [-9.848, 12.407, 11.996], [-13.519, 11.913, 12.1], [-2.354, 5.174, 12.199], [-0.836, 7.576, 12.172], [-9.226, 8.099, 12.294], [-2.653, 9.214, 12.656], [-7.754, 10.521, 12.53], [-4.362, 7.033, 12.586], [-11.025, 9.827, 12.823], [-0.57, 1.04, 12.91], [1.683, 2.586, 13.381], [-0.098, 4.517, 13.571], [-5.037, 9.662, 13.648], [-6.939, 7.676, 13.604], [-2.322, 2.884, 13.872], [-13.208, 10.192, 13.992], [-11.724, 14.269, 14.692], [-3.015, 5.352, 14.688], [-9.562, 8.141, 14.813], [-9.305, 11.679, 14.774], [-0.834, 7.1, 14.884], [-13.801, 12.347, 15.06], [-2.643, 9.036, 15.259], [-7.402, 9.908, 15.05], [-4.772, 7.242, 15.354], [1.932, 4.473, 15.457], [-0.047, 2.431, 15.528], [-11.322, 9.813, 15.605], [-9.764, 13.987, 16.734], [-7.221, 7.592, 16.528], [-0.6, 4.909, 16.493], [-11.637, 12.124, 16.799], [-5.218, 9.613, 16.59], [-2.549, 2.991, 16.658], [-9.135, 9.622, 17.141], [-2.476, 6.852, 17.052], [4.106, 4.198, 17.18], [-7.223, 11.548, 17.172], [-4.462, 4.892, 17.076], [2.187, 2.23, 17.247], [-11.543, 9.967, 18.493], [-5.014, 7.378, 18.144], [1.591, 4.717, 18.271], [-9.548, 11.917, 18.541], [-3.018, 9.317, 18.182], [-0.337, 2.756, 18.365], [-13.406, 11.85, 19.013], [-6.9, 9.256, 18.814], [-0.311, 6.594, 18.842], [-11.421, 13.784, 19.106], [-8.836, 7.288, 18.881], [-2.243, 4.625, 18.946], [-0.173, 0.604, 20.155], [-9.284, 9.654, 20.159], [-2.781, 7.111, 19.939], [1.777, 2.552, 20.217], [-7.373, 11.581, 20.193], [-4.78, 5.145, 19.952], [-11.186, 11.614, 20.716], [-4.68, 9.006, 20.433], [-2.045, 2.49, 20.633], [-9.259, 13.556, 20.768], [-6.662, 7.034, 20.464], [-0.096, 4.449, 20.659], [-13.704, 12.137, 21.83], [-7.076, 9.356, 21.8], [-0.663, 6.96, 21.69], [-11.697, 14.074, 21.923], [-9.006, 7.37, 21.899], [-2.582, 4.957, 21.777], [0.126, 2.289, 22.489], [-9.023, 11.259, 22.418], [-2.557, 8.79, 22.166], [2.166, 4.262, 22.558], [-10.934, 9.266, 22.41], [-4.477, 6.785, 22.176], [-2.432, 2.857, 23.551], [-11.581, 11.704, 23.551], [-4.827, 9.004, 23.765], [-0.438, 4.801, 23.58], [-9.592, 13.667, 23.637], [-6.762, 7.037, 23.819], [-13.278, 13.827, 24.092], [-6.817, 10.96, 24.055], [-4.499, 4.776, 24.07], [-11.208, 15.763, 24.382], [-8.719, 9.06, 24.087], [-2.468, 6.831, 24.049]]}}], "notes_on_the_results": {"notes": ["at hole barriers under 0.13 eV the Fermi level is inside r²SCAN's own valence band, whose holes may hold the barrier up", "in its cell the two crystals have mixed, so the interface isn't abrupt: the barrier there is that of the mixed layer found, and not of the contact's own crystal and face, and the interface energy includes the heat of that reaction, as far as this thin cell and short search let it go", "the search could add or remove atoms at the chemical potentials given, as if from a reservoir, and the interface energy includes what that gained; had the two crystals been their only source, with pure elements left over, the same cells would give 0.25 J/m², or less if those elements reacted in turn"]}, "run_times": ["structure search with the learned potential PET-MAD, 2 runs (169 to 238 atoms): 963 to 1,158 s each on 16 vCPUs (AMD EPYC).", "r²SCAN relaxation in our DFT code (238 atoms): 237 s on 60 vCPUs (Intel Xeon).", "r²SCAN single point in our DFT code (238 atoms): 898 s on 60 vCPUs (AMD EPYC)."]}